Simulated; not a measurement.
{"film": "amorphous Ga₂O₃", "defect": "one added H", "method": "Plane-wave PAW DFT in VASP 6.6.1, with the potentials In_d, Ga_d_GW, Zn, O and H, at 450 eV, in a periodic amorphous cell of about 72 metal atoms, made self-consistent at the one k-point (¼, ¼, ¼). Each run begins with a rough one in PBEsol, which in a charged cell gives a BRMIX warning, as it starts from neutral atoms. Every run is a single point at a structure that r²SCAN relaxed in our DFT code, in a cell that a learned potential had quenched. A defect's structure is a minimum from a search about one site. It needn't be the lowest there, nor its charge the stable one. The cell has one defect for about 100 O, and a uniform background cancels any charge. Its O are matched to the perfect film's by the least movement, which also names any vacant site, and a distance from the defect is from the nearest of that site and its H. r²SCAN and LAK are meta-GGAs, and HSE06 is a screened hybrid. A shift is a core electron's binding energy, as XPS sees it, less its element's mean in the perfect cell. An initial-state shift has no hole, and is that of the depth of r²SCAN's 1s level, for the metals too. A shift with the hole comes from the cost in total energy of taking an electron from one atom's O 1s, In 3d, Ga 2p or Zn 2p shell and out of the cell, while the valence electrons relax, without spin, and the atoms and the other core electrons are held. That cost less the 1s level's depth is set against its mean over eight O, or two atoms of that metal, drawn at random from the perfect cell, and the difference is added to the initial-state shift. A defect's cell is aligned with the perfect one on the levels of the half of the atoms that lie furthest from the defect. The atoms described are any hydroxyl's O, the nearest metal to any H on metal and, where electrons are trapped, the nearby metal or pair of metals whose spheres gain most s electrons in r²SCAN. Beside an H, those must also match the metals that hold the electrons in our DFT code. If that leaves no O or no metal, the most changed one is added, which is that within 4 Å whose 1s level the defect moves most, up or down. In, Ga and Zn count as bonded to O within 2.65, 2.35 and 2.5 Å, and to H within 2.45, 2.2 and 2.25, and H to O within 1.3.", "film's_making": "The film is modelled by 8 cubic, periodic and stoichiometric cells of 180 atoms, with no surface and no hydrogen of their own. A learned potential cooled each from a melt, at 10 K/ps from 1,900 to 700 K, at no pressure. r²SCAN relaxed the cells to zero pressure, though a cube keeps a shear stress of about 1 GPa, and aged them: it put a vacancy (neutral, and +2) or a proton at each O, or a hydride beside each metal atom, relaxed, undid that and relaxed again, and kept any form that was over 0.04 eV lower with no O–O or metal–metal bond. A wider search can still find lower ones. A sputtered or ALD film isn't made so, and its structure may differ.", "known_errors": "An initial-state shift can have the wrong sign beside a defect: in our first 450 or so defects, r²SCAN's hole added 0.4 to 1.0 eV at a hydroxyl, and took 0.3 to 1.0 eV from a metal with trapped electrons, 0.2 ± 0.1 from a hydride's metal and 0.1 ± 0.2 from an O beside a vacancy. Beside a charged defect that was alone, with no free carriers, the shifts would be roughly 0.2 eV higher for each positive charge and lower for each negative one, which can be 100% of them, and that isn't added. The few drawn atoms leave the zero of the shifts with a hole unsure by about 0.04 eV, or 8% of a shift of 0.5 eV. In five defects' cells, a cutoff of 600 eV or four k-points moved r²SCAN's shifts by at most 0.01 eV, or 2% of their mean size. Between gases, such shifts were within about 5% of those of PySCF with all electrons, though each metal had only two or three gases. No larger cell was tried, and no second code has repeated a film.", "lab_check": "Against hydroxyls' measured O 1s shifts in eight crystalline hydroxides and oxyhydroxides, r²SCAN's were 14% (0.16 eV) off on average, mostly too small, which passes our bar of 25%. LAK's and HSE06's were 12% off. In amorphous InGaZnO₄, ZnGa₂O₄ and ZnAl₂O₄, seven separations of O 1s from a metal's line, less the same in that metal's own oxide, were 92% (0.23 eV) off in r²SCAN, which misses that bar, though the sources themselves scatter by 0.1 to 0.3 eV. The shifts of metal–metal bonds in GaSe and InSe had the right sign and were 33% too small, but are too few for a test. No shift at a vacancy or a hydride was checked.", "series": "XPS shifts: added H atoms in amorphous Ga₂O₃", "cell": {"name": "cell 7, site 75", "atoms_with_no_defect": "Ga72 O108", "side_Å": 12.8, "film's_density_g/cm³": 5.26}, "charge": "+1", "hydrogen_is": "a hydroxyl", "atoms_within_4_Å_of_the_defect_or_described_below,_by_their_numbers_in_this_cell,_xyz_in_Å": "H 180: 0.00 0.00 0.00; O 96: 0.87 -0.37 -0.27; O 78: -1.74 -0.12 0.51; Ga 47: 1.43 0.14 -1.98; Ga 36: 0.88 -2.31 0.13; O 177: -1.29 2.02 -1.31; Ga 52: -1.94 -1.94 -0.52; O 99: -0.30 -2.52 -1.23; O 132: 1.42 2.02 -1.73; O 75: 1.14 -1.97 1.98; Ga 8: -2.79 0.85 -0.81; Ga 29: -2.04 0.49 2.23; O 178: 0.49 3.06 0.98; Ga 6: 0.10 3.15 -0.83; O 129: -0.63 0.39 3.41; O 130: 0.44 -0.54 -3.45; Ga 33: 0.56 -0.99 3.38; O 127: -3.12 -0.95 -1.52; O 141: -2.23 -2.60 1.26; O 140: 3.63 1.04 -0.36; O 156: 2.66 -2.72 -0.02; O 176: 3.02 -0.77 -2.21; O 92: -2.23 2.34 2.17", "about_this_form": ["The film doesn't go back once this defect is undone, so its changes include a lasting rearrangement."], "atoms": [{"line": "O 1s of atom 96", "is": "a hydroxyl's O", "neighbours_(and_how_many_O_each_metal_has)": "Ga at 1.87 Å (4 O), Ga at 1.98 Å (5 O); H at 0.983 Å", "from_the_defect_Å": 0.98, "in_the_perfect_film": "Ga at 1.86 Å (4 O), Ga at 1.89 Å (5 O), Ga at 1.92 Å (4 O)", "moved_from_there_Å": 1.29, "initial-state_shift_in_r²SCAN_eV": 0.55, "of_which_the_change_from_the_perfect_film_eV": 0.1, "shift_with_the_hole_eV": {"r²SCAN": 1.15, "LAK": 1.25, "HSE06": 1.16}}, {"line": "Ga 2p of atom 6", "is": "the most changed metal within 4 Å", "neighbours": "O at 1.85, 1.86, 1.92 and 1.96 Å; nearest metal Ga at 3.03 Å", "from_the_defect_Å": 3.26, "in_the_perfect_film": "O at 1.83, 1.86, 1.87 and 1.96 Å; nearest metal Ga at 3.00 Å", "moved_from_there_Å": 0.2, "initial-state_shift_in_r²SCAN_eV": 0.37, "of_which_the_change_from_the_perfect_film_eV": 0.44, "shift_with_the_hole_eV": {"r²SCAN": 0.35, "LAK": 0.36, "HSE06": 0.36}}], "other_atoms_within_4_Å": {"columns": "the atom (and its neighbours), its distance from the defect in Å, its initial-state shift in r²SCAN, and the change in that from the perfect film, in eV", "rows": ["O 78 (Ga3) 1.81 0.22 0.39", "Ga 47 (4 O) 2.44 0.34 -0.10", "Ga 36 (5 O, was 4 O) 2.48 0.29 0.15", "O 177 (Ga3) 2.72 -0.09 0.15", "Ga 52 (5 O) 2.79 0.09 0.08", "O 99 (Ga3) 2.82 0.22 0.74", "O 132 (Ga4, was Ga3) 3.01 0.37 0.28", "O 75 (Ga3, was Ga2) 3.02 0.58 0.94", "Ga 8 (5 O) 3.03 -0.02 0.26", "Ga 29 (4 O) 3.06 0.23 0.16", "O 178 (Ga3) 3.25 0.25 0.14", "O 129 (Ga3) 3.49 0.01 -0.03", "O 130 (Ga3) 3.52 0.36 -0.01", "Ga 33 (4 O) 3.56 0.05 0.25", "O 127 (Ga3) 3.60 -0.11 0.17", "O 141 (Ga3) 3.65 0.96 0.06", "O 140 (Ga3) 3.79 -0.69 -0.10", "O 156 (Ga3) 3.80 0.18 0.14", "O 176 (Ga4) 3.82 -0.01 0.15", "O 92 (Ga3) 3.89 0.12 -0.02"]}, "initial-state_shifts_in_r²SCAN_of_the_cell's_107_O_other_than_a_hydroxyl's": {"mean_change_from_the_perfect_film_of_the_14_within_4_Å_eV": 0.21, "greatest_eV": {"here": 0.96, "at_the_same_sites_in_the_perfect_film": 0.9}, "number_over_+0.8_eV": {"here": 2, "at_the_same_sites_in_the_perfect_film": 2}}, "rough_addition_to_the_shifts_beside_the_defect_if_it_were_alone,_with_no_background_or_free_carriers,_as_a_point_charge_in_the_film's_calculated_static_permittivity_eV": 0.24, "mean_seconds_for_one_hole_on_16_vCPUs,_with_the_last_two_starting_from_r²SCAN's_orbitals": {"the start in PBEsol": 330, "r²SCAN": 364, "LAK": 339, "HSE06": 2452}, "run_times": ["r²SCAN ground state, with core levels and field gradients, in VASP, 2 runs (180 to 181 atoms): 631 to 1,113 s each on 16 vCPUs (AMD EPYC).", "single points with a core hole in r²SCAN, then LAK, then HSE06, in VASP, 2 runs (181 atoms): 3,259 to 3,711 s each on 16 vCPUs (AMD EPYC, Intel Xeon).", "LAK ground state, with core levels and field gradients, in VASP (181 atoms): 663 s on 16 vCPUs (Intel Xeon).", "HSE06 ground state, with core levels and field gradients, in VASP (181 atoms): 3,436 s on 16 vCPUs (AMD EPYC)."]}